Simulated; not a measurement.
{"formula": "C14H10N2O4S", "space_group": "P-1", "property": "electric field gradients and quadrupole couplings", "method": {"name": "r²SCAN+rVV10", "program": "dft", "known_error": "In our tests on 74 crystals, 83 quadrupole couplings of various elements lay typically 10% from the measured ones, and within 25% four times in five, though small ones can be far off."}, "notes": ["The gradients are for atoms at rest. Vzz is the tensor's principal value of largest size. A coupling is the size of eQVzz/h, for the isotope's tabulated quadrupole moment Q (Stone, IAEA, INDC(NDS)-0833, 2021). A site's number counts its element's sites in the structure's order.", "Our tests had no ²H, and no ¹⁴N in a molecule. Where water or a CH₃, NH₃ or NH₄ group turns, a measured coupling is an average, and can be far smaller.", "The remaining notes are on the crystal's structure and ground state.", "In a crystal of molecules, the gap in r²SCAN+rVV10 was typically 35 to 45% narrower than by G₀W₀ in our tests."], "caution": "Some of these results are doubtful; see the notes after them.", "values": {"sites": {"C1": {"Vzz_1e21_V_per_m2": 3.3, "asymmetry": 0.29}, "C2": {"Vzz_1e21_V_per_m2": 3.1, "asymmetry": 0.08}, "C3": {"Vzz_1e21_V_per_m2": 3.23, "asymmetry": 0.27}, "C4": {"Vzz_1e21_V_per_m2": -2.28, "asymmetry": 0.36}, "C5": {"Vzz_1e21_V_per_m2": 2.93, "asymmetry": 0.1}, "C6": {"Vzz_1e21_V_per_m2": 2.95, "asymmetry": 0.37}, "C7": {"Vzz_1e21_V_per_m2": -2.74, "asymmetry": 0.9}, "C8": {"Vzz_1e21_V_per_m2": 3.55, "asymmetry": 0.01}, "C9": {"Vzz_1e21_V_per_m2": 2.77, "asymmetry": 0.19}, "C10": {"Vzz_1e21_V_per_m2": 2.79, "asymmetry": 0.32}, "C11": {"Vzz_1e21_V_per_m2": 2.64, "asymmetry": 0.3}, "C12": {"Vzz_1e21_V_per_m2": -2.69, "asymmetry": 0.37}, "C13": {"Vzz_1e21_V_per_m2": 1.85, "asymmetry": 0.42}, "C14": {"Vzz_1e21_V_per_m2": -3.27, "asymmetry": 0.14}, "H1": {"Vzz_1e21_V_per_m2": 2.84, "asymmetry": 0.06, "isotope": "2H", "quadrupole_coupling_size_MHz": 0.196, "highest_NQR_line_MHz": 0.15}, "H2": {"Vzz_1e21_V_per_m2": 2.87, "asymmetry": 0.06, "isotope": "2H", "quadrupole_coupling_size_MHz": 0.198, "highest_NQR_line_MHz": 0.152}, "H3": {"Vzz_1e21_V_per_m2": 2.87, "asymmetry": 0.05, "isotope": "2H", "quadrupole_coupling_size_MHz": 0.198, "highest_NQR_line_MHz": 0.151}, "H4": {"Vzz_1e21_V_per_m2": 2.81, "asymmetry": 0.05, "isotope": "2H", "quadrupole_coupling_size_MHz": 0.194, "highest_NQR_line_MHz": 0.148}, "H5": {"Vzz_1e21_V_per_m2": 2.82, "asymmetry": 0.06, "isotope": "2H", "quadrupole_coupling_size_MHz": 0.195, "highest_NQR_line_MHz": 0.149}, "H6": {"Vzz_1e21_V_per_m2": 2.9, "asymmetry": 0.03, "isotope": "2H", "quadrupole_coupling_size_MHz": 0.2, "highest_NQR_line_MHz": 0.152}, "H7": {"Vzz_1e21_V_per_m2": 2.9, "asymmetry": 0.05, "isotope": "2H", "quadrupole_coupling_size_MHz": 0.2, "highest_NQR_line_MHz": 0.153}, "H8": {"Vzz_1e21_V_per_m2": 2.93, "asymmetry": 0.05, "isotope": "2H", "quadrupole_coupling_size_MHz": 0.202, "highest_NQR_line_MHz": 0.154}, "H9": {"Vzz_1e21_V_per_m2": 2.92, "asymmetry": 0.07, "isotope": "2H", "quadrupole_coupling_size_MHz": 0.202, "highest_NQR_line_MHz": 0.155}, "H10": {"Vzz_1e21_V_per_m2": 2.8, "asymmetry": 0.09, "isotope": "2H", "quadrupole_coupling_size_MHz": 0.193, "highest_NQR_line_MHz": 0.149}, "O1": {"Vzz_1e21_V_per_m2": -22.2, "asymmetry": 0.68, "isotope": "17O", "quadrupole_coupling_size_MHz": 13.7, "highest_NQR_line_MHz": 3.83}, "O2": {"Vzz_1e21_V_per_m2": -21.7, "asymmetry": 0.74, "isotope": "17O", "quadrupole_coupling_size_MHz": 13.5, "highest_NQR_line_MHz": 3.71}, "O3": {"Vzz_1e21_V_per_m2": 11.5, "asymmetry": 0.2, "isotope": "17O", "quadrupole_coupling_size_MHz": 7.12, "highest_NQR_line_MHz": 2.12}, "O4": {"Vzz_1e21_V_per_m2": 11.4, "asymmetry": 0.19, "isotope": "17O", "quadrupole_coupling_size_MHz": 7.07, "highest_NQR_line_MHz": 2.11}, "N1": {"Vzz_1e21_V_per_m2": -2.42, "asymmetry": 0.12, "Vzz_axis": "at 61° to its shortest bond (to O)", "isotope": "14N", "quadrupole_coupling_size_MHz": 1.2, "highest_NQR_line_MHz": 0.932}, "N2": {"Vzz_1e21_V_per_m2": -7.57, "asymmetry": 0.17, "Vzz_axis": "at 78° to its shortest bond (to C)", "isotope": "14N", "quadrupole_coupling_size_MHz": 3.74, "highest_NQR_line_MHz": 2.97}, "S": {"Vzz_1e21_V_per_m2": 7.36, "asymmetry": 0.17, "isotope": "33S", "quadrupole_coupling_size_MHz": 12.3, "highest_NQR_line_MHz": 6.21}}}, "structure": {"cell": {"a": 7.742, "b": 7.878, "c": 11.271, "alpha": 78.99, "beta": 88.65, "gamma": 68.62}, "sites": [["C", "2i", 0.0114, 0.1152, 0.3228], ["C", "2i", 0.1005, 0.2553, 0.5132], ["C", "2i", 0.0846, 0.7036, 0.5178], ["C", "2i", 0.1258, 0.775, 0.6127], ["C", "2i", 0.1955, 0.0782, 0.354], ["C", "2i", 0.1994, 0.4281, 0.1057], ["C", "2i", 0.2064, 0.6038, 0.0605], ["C", "2i", 0.2393, 0.1482, 0.4486], ["C", "2i", 0.2551, 0.2936, 0.0355], ["C", "2i", 0.2692, 0.6526, 0.9474], ["C", "2i", 0.3171, 0.3368, 0.9198], ["C", "2i", 0.3242, 0.5159, 0.8789], ["C", "2i", 0.3811, 0.2346, 0.8252], ["C", "2i", 0.425, 0.3479, 0.7322], ["H", "2i", 0.0236, 0.9428, 0.7485], ["H", "2i", 0.1356, 0.3052, 0.5888], ["H", "2i", 0.1507, 0.4006, 0.1953], ["H", "2i", 0.1946, 0.6208, 0.4682], ["H", "2i", 0.2494, 0.1574, 0.0691], ["H", "2i", 0.2749, 0.7889, 0.9175], ["H", "2i", 0.3041, 0.994, 0.3043], ["H", "2i", 0.3828, 0.1197, 0.4726], ["H", "2i", 0.3936, 0.0934, 0.8256], ["H", "2i", 0.4759, 0.3261, 0.6442], ["O", "2i", 0.0902, 0.7024, 0.2358], ["O", "2i", 0.1583, 0.8957, 0.0967], ["O", "2i", 0.3807, 0.8473, 0.7201], ["O", "2i", 0.4755, 0.6521, 0.5622], ["N", "2i", 0.1477, 0.7429, 0.1359], ["N", "2i", 0.3976, 0.5182, 0.7644], ["S", "2i", 0.3586, 0.7134, 0.6579]], "relaxed_in": "r²SCAN+rVV10", "starting_structure": "a measured one from the Crystallography Open Database"}, "ground_state": {"method": "r²SCAN+rVV10", "program": "dft", "energy_above_hull_meV_per_atom": 363, "magnetic_order": "none"}, "notes_on_the_results": {"notes": ["By Löwdin's projections, N1's p orbital along the axis of Vzz holds 1.13 electrons, and the two across it 1.06 each on average; N2's p orbital along the axis of Vzz holds 1.58 electrons, and the two across it 1.21 each on average. These counts move charge from anions to cations, so they compare only between sites with like neighbours, and to about 0.03 electron. In our tests such counts followed large changes of a gradient, but not always those of about 10%.", "Where the asymmetry is near 1, Vzz's sign and axis say little.", "The remaining notes are on the crystal's structure and ground state.", "Its volume ends 7% smaller than in the measured structure from which it began. The calculation leaves out thermal and zero-point expansion."]}, "run_times": {"this_property": ["r²SCAN+rVV10 single point with electric field gradients (62 atoms, 75 k-points): 38 s on 16 vCPUs (Intel Xeon).", "r²SCAN+rVV10 single point (62 atoms, 75 k-points): 66 s on 16 vCPUs (Intel Xeon).", "Together these used 28 vCPU-minutes."]}}